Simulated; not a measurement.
{"formula": "Li3IrH6", "space_group": "Pnma", "property": "Seebeck coefficient against doping and temperature", "of": {"carriers": "electrons"}, "method": {"name": "Boltzmann equation at a constant relaxation time, on r²SCAN's bands with spin–orbit coupling", "program": "The DFT code and BoltzTraP2 26.3.1", "known_error": "In our only tests with gaps over 1 eV in r²SCAN, on three oxides and TiCoSb, whose gaps reach 2.2 eV, it fell short of all 14 measured coefficients, typically by a third. Our checks add no k-points between the lines that a note describes, so a value can occasionally be off by several times what they show, above all where many bands cross near an edge, as in a supercell."}, "notes": ["Each mass is that of one parabolic band with as many electrons and the same conductivity or Seebeck coefficient.", "The values without an axis are for grains of all orientations side by side.", "While one sign of carrier conducts, the coefficient depends on how the relaxation time changes with energy, and not on its length. The second set of values has scattering in proportion to the density of states, which in doped crystals missed measurements by more, nearly always falling short, and sometimes had the wrong sign.", "The highest power factor is sought among the dopings of 10¹⁷ to 10²¹ per cm³ that give the coefficient the carriers' own sign, and leave the Fermi level within 0.5 eV of the gap.", "Doping only moves the Fermi level in the static crystal's bands, which is crude at 10²¹ per cm³. Phonon drag and polarons are left out, and whether the crystal can be so doped or so heated isn't calculated.", "The remaining notes are on the crystal's structure and ground state.", "The gap in r²SCAN is typically 20 to 30% too narrow, by our tests.", "With spin–orbit coupling a gap in r²SCAN is usually too narrow, so it needn't be nearer the real one than the gap without."], "values": {"net_doping_per_cm3": [1e+18, 1e+19, 1e+20, 1e+21], "seebeck_coefficient_microvolt_per_K": {"300 K": [-476, -282, -110, -28], "600 K": [-567, -370, -182, -55], "900 K": [-620, -423, -231, -78]}, "seebeck_coefficient_with_scattering_by_density_of_states_microvolt_per_K": {"300 K": [-425, -235, -78, -7], "600 K": [-516, -320, -138, -24], "900 K": [-567, -370, -180, -42]}, "seebeck_coefficient_by_axis_microvolt_per_K": {"a": {"300 K": [-477, -282, -111, -31], "600 K": [-568, -371, -184, -59], "900 K": [-624, -426, -235, -82]}, "b": {"300 K": [-476, -282, -111, -30], "600 K": [-568, -371, -184, -60], "900 K": [-623, -426, -234, -86]}, "c": {"300 K": [-474, -279, -109, -14], "600 K": [-562, -364, -176, -29], "900 K": [-608, -410, -217, -47]}}, "conductivity_over_relaxation_time_1e18_per_ohm_m_s": {"300 K": [0.053, 0.53, 5.2, 44], "600 K": [0.052, 0.51, 5.1, 43], "900 K": [0.049, 0.49, 4.8, 42]}, "conductivity_over_relaxation_time_by_axis_1e18_per_ohm_m_s": {"a": {"300 K": [0.053, 0.53, 5.3, 47], "600 K": [0.052, 0.52, 5.1, 46], "900 K": [0.05, 0.5, 5.0, 45]}, "b": {"300 K": [0.072, 0.72, 7.2, 62], "600 K": [0.07, 0.7, 6.9, 61], "900 K": [0.068, 0.68, 6.7, 60]}, "c": {"300 K": [0.035, 0.34, 3.3, 23], "600 K": [0.033, 0.33, 3.2, 21], "900 K": [0.03, 0.3, 2.9, 20]}}, "fermi_level_above_the_conduction_band_bottom_eV": {"300 K": [-0.08, -0.01, 0.08, 0.38], "600 K": [-0.21, -0.09, 0.06, 0.37], "900 K": [-0.37, -0.18, 0.01, 0.35]}, "conductivity_mass_in_electron_masses": {"300 K": [0.53, 0.53, 0.54, 0.64], "600 K": [0.55, 0.55, 0.56, 0.66], "900 K": [0.57, 0.57, 0.58, 0.68]}, "seebeck_mass_in_electron_masses": {"300 K": [0.87, 0.88, 0.87, 0.93], "600 K": [0.88, 0.88, 0.89, 0.92], "900 K": [0.89, 0.89, 0.9, 0.91]}, "highest_power_factor_over_relaxation_time_1e10_W_per_m_K2_s": {"300 K": 6.6, "600 K": 18, "900 K": 31}, "doping_at_that_power_factor_per_cm3": {"300 K": 7e+19, "600 K": 2e+20, "900 K": 3e+20}, "seebeck_coefficient_at_that_power_factor_microvolt_per_K": {"300 K": -138, "600 K": -134, "900 K": -141}, "gap_of_these_bands_eV": 3.31}, "structure": {"cell": {"a": 8.464, "b": 4.742, "c": 8.501}, "sites": [["Li", "4c", 0.0401, 0.25, 0.1323], ["Li", "4c", 0.2292, 0.25, 0.7435], ["Li", "4c", 0.3977, 0.25, 0.0227], ["Ir", "4c", 0.2245, 0.25, 0.3971], ["H", "4c", 0.115, 0.25, 0.5585], ["H", "4c", 0.3294, 0.25, 0.2346], ["H", "8d", 0.1037, 0.0071, 0.3241], ["H", "8d", 0.1559, 0.5033, 0.9688]], "relaxed_in": "r²SCAN", "starting_structure": "a calculated one from the Materials Project"}, "ground_state": {"method": "r²SCAN", "program": "dft", "energy_above_hull_meV_per_atom": 0, "magnetic_order": "none"}, "notes_on_the_results": {"notes": ["The bands have a gap of 3.31 eV, against a gap of 3.52 eV without spin–orbit coupling.", "Within 0.3 eV of their bottom, the conduction bands have minima at a point near k = (0, 0.42, 0) (2 valleys). Here k is in the reciprocal axes of the conventional cell. Valleys with a barrier of under 15 meV between them count as one. Where two bands cross, the interpolation can make the crossing look like a valley.", "The sums count the calculated bands' states within 1.2 eV of the band edges, with BoltzTraP2's limit on the Fermi function's argument (fd._FD_XMAX) set to 60. For the second set, our script finds the mean squared velocity at each energy in bins of 0.005 meV, on up to eight randomly shifted k-meshes.", "BoltzTraP2 interpolated the bands from 456 k-points that symmetry leaves distinct, and misses further points near the edges by about 1 meV. The crystal's lattice planes lie up to 8.5 Å apart, so each k-point near a band edge was put on a line of 16 across the zone, at right angles to those planes. As a check, the sums were repeated with lines of half as many, and with a Fourier series that is smoother from one line to the next, each time with other random shifts. That changes the given tables of Seebeck coefficients and conductivities by 2% or less, with a coefficient's size taken as at least 86 μV/K and at most 500."]}, "run_times": {"this_property": ["r²SCAN+SOC single point with band energies, 4 runs (40 atoms, 24 k-points): from 11 s (bands at 14 k-points) to 38 s (bands at 83 k-points) on 16 vCPUs (AMD EPYC), summing to 1.7 min.", "r²SCAN+SOC single point with band energies, 2 runs (40 atoms, 24 k-points): 49 s (bands at 140 k-points) and 60 s (bands at 141 k-points) on 16 vCPUs (Intel Xeon).", "BoltzTraP2, band interpolation and Boltzmann transport, 3 runs (40 atoms, 20 bands): from 25 s (456 irreducible k-points) to 41 s (363 irreducible k-points) on 4 vCPUs (AMD EPYC), summing to 1.8 min.", "BoltzTraP2, band interpolation and search for valleys (40 atoms, 20 bands, 181 irreducible k-points): 6 s on 4 vCPUs (Intel Xeon).", "Together these used 63 vCPU-minutes."]}}